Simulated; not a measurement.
{"fragment": "CH2CHCH", "formula": "C3H4", "face": "Ir(100)", "about": "Part of a network of reactions for the thermal atomic layer deposition of Ir on itself. The slab was cut from the crystal at rev-vdW-DF2's lattice (a = 3.859 Å), and is 7.7 Å thick, with its lowest 60% of atoms held. In rev-vdW-DF2 its surface energy is 22% above that of the lowest face that was tried, (111). In rev-vdW-DF2's tests of this slab with Cl, CO and an adatom, a finer k-mesh than the energies' moved an energy of adsorption by up to 0.009 eV (0.5%), a wider cell (where the site was the same) by 0.02 eV (0.9%), and more held layers by 0.06 eV (3.3%), where the percentages are of those energies' mean size. This face is as it was cut. A real clean Ir(100) takes on a denser, nearly hexagonal top layer, which many adsorbates undo, and which wasn't calculated.", "method": "Plane-wave PAW DFT. rev-vdW-DF2 made the structures and vibrations, from starts that learned potentials proposed, and r²SCAN+rVV10, optB88-vdW and RPBE are single points on those structures. optB88-vdW is close kin to rev-vdW-DF2, so their agreement shows little, and RPBE has no dispersion, so it binds large fragments too weakly. A star marks what is adsorbed. Each fragment is alone in its cell on a clean face, where a film that grows is crowded and rough. Energies are electronic, with no zero-point energy unless they say so. The slab is Ir80, with its lowest 48 atoms held, in a cell of 1.19 nm² by 25 Å, with a dipole correction. Its k-mesh is 2×2 shifted for structures and 3×3 shifted for energies, which are extrapolated from a Gaussian smearing of 0.2 eV. Each energy had a search for lower electronic states. rev-vdW-DF2's also tested for a magnet, and the other methods have spin only where it found one. Free molecules and solids were relaxed in rev-vdW-DF2 too, in cells and meshes of their own, and each method has one cutoff for them and the slab. Atoms count as bonded within 1.22 times the sum of their covalent radii plus 0.1 Å, and hollows of different stacking aren't told apart. Wavenumbers are with the slab held still, so by the reduced mass the stretch of a bond to one of its atoms is too low, by up to about half where that atom is much the lighter.", "search": "The learned potential PET-MAD relaxed 112 starts, which were made by docking it at random sites. It then tried 64 changes to the lowest. Another learned potential relaxed 144 more starts. DFT relaxed 4 of the proposed structures.", "known_errors": ["Against 9 binding energies of H, O and small molecules on Ru, Rh and Ir, derived from measurements, the mean absolute error was 0.33 eV (29% of the mean size) in rev-vdW-DF2, 0.49 (43%) in r²SCAN+rVV10, 0.33 (29%) in optB88-vdW and 0.29 (25%) in RPBE. In rev-vdW-DF2, all of them were too strong. RPBE's error is mostly that of NH₃ and two alkanes, which it binds too weakly or not at all. In rev-vdW-DF2, 7 differences between them of over 0.2 eV (0.61 on average) were 25% off, and 100% had the right sign. So rev-vdW-DF2 missed our pass mark (0.2 eV and 25%, with differences under 50% off and 85% right in sign). Trends between faces are barely tested. No measured case had a halogen, a precursor or a large ligand, or was on Mo or a compound.", "A random 75 early fragments were searched again, about three times as hard and from another seed. In rev-vdW-DF2 that found a state over 0.1 eV lower (3% of a mean formation energy) in 6 of them, by at most 0.8 eV. The larger ones among them had had about 50 to 65 starts on PET-MAD, where later ones have 112."], "first_starts_that_became_something_else_on_PET-MAD": {"CH2CCH* + H*": 1, "CH2CH* + CH*": 1, "cyclo[CH2CHCH]*": 1}, "formation_energy_eV": {"reaction": "3 CH4(g) → CH2CHCH* + 4 H2(g)", "rev-vdW-DF2": 1.51, "r²SCAN+rVV10": 1.56, "optB88-vdW": 1.63, "RPBE": 2.78, "range": "1.27 eV, 68% of their mean size (0.12 eV without RPBE)", "signs": "agree"}, "in_rev-vdW-DF2": {"bonded": "C to 2 Ir (×2); C to 1 Ir; H to 1 Ir", "bonds_to_the_slab_Å": {"C1–Ir(s)": [2.04, 2.15], "C3–Ir(s)": [2.38], "C5–Ir(s)": [2.11, 2.4], "H7–Ir(s)": [1.86]}, "own_bonds_Å": {"C1–H2": 1.1, "C1–C3": 1.43, "C3–H4": 1.1, "C3–C5": 1.47, "C5–H6": 1.1, "C5–H7": 1.19}, "bader_charge_e": -0.28, "bader_charges_e": {"C1": -0.25, "H2": 0.07, "C3": -0.06, "H4": 0.07, "C5": -0.2, "H6": 0.08, "H7": 0.02}, "work_function_eV": {"clean": 5.81, "with_it": 5.15}, "d_band_centre_of_the_bonded_atoms_when_clean_eV": -2.02, "largest_move_of_a_slab_atom_Å": 0.12, "wavenumbers_cm-1": "131 211 270 366 478 495 581 697 781 876 921 971 1092 1149 1207 1346 1441 2015 3010 3019 3037", "poses_and_their_eV_above_it_on_the_structures_mesh": [["C to 2 Ir (×2); C to 1 Ir; H to 1 Ir", 0.0], ["C to 2 Ir (×2); H to 1 Ir; C to 1 Ir", 0.04], ["C to 2 Ir; C to 1 Ir (×2)", 0.05], ["C to 2 Ir; C to 1 Ir (×2)", 0.14]], "structure_Å": "C1 0.00 0.00 1.64; H2 0.88 0.04 2.29; C3 -1.15 0.74 2.06; H4 -1.03 1.50 2.84; C5 -2.53 0.32 1.78; H6 -3.29 0.65 2.49; H7 -2.59 -0.87 1.85; Ir(s) -0.02 1.50 0.10; Ir(s) -0.02 -1.30 0.08; Ir(s) -2.80 1.49 0.05; Ir(s) -2.81 -1.33 0.06"}, "run_times": ["a search for a fragment's poses with the learned potential PET-MAD (87 atoms): 760 s on 16 vCPUs (Intel Xeon).", "relaxations with a learned potential, and not DFT (87 atoms): 17 s on one shared H100.", "rev-vdW-DF2 relaxation of a slab, 5 runs (80 to 87 atoms): 58 to 240 s each on 16 vCPUs (AMD EPYC, Intel Xeon).", "rev-vdW-DF2 single point on a slab, with a search for lower electronic states, 4 runs (80 to 87 atoms): 29 to 1,378 s each on 16 vCPUs (AMD EPYC, Intel Xeon).", "r²SCAN+rVV10 single point on a slab, with a search for lower electronic states, 2 runs (80 to 87 atoms): 193 to 233 s each on 16 vCPUs (AMD EPYC).", "optB88-vdW single point on a slab, with a search for lower electronic states, 2 runs (80 to 87 atoms): 49 to 256 s each on 16 vCPUs (AMD EPYC, Intel Xeon).", "RPBE single point on a slab, with a search for lower electronic states, 2 runs (80 to 87 atoms): 56 to 178 s each on 16 vCPUs (AMD EPYC, Intel Xeon).", "rev-vdW-DF2 force constants of an adsorbate by finite differences in the DFT code, 2 runs (87 atoms): 540 to 1,074 s each on 16 vCPUs (Intel Xeon)."]}